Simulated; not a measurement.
{"formula": "Eu3Ga2P4", "space_group": "C2/c", "property": "Mössbauer parameters", "of": {"nucleus": "151Eu"}, "method": {"name": "r²SCAN", "program": "dft", "known_error": "In our tests its isomer shifts missed 26 measured ones by 1.3 mm/s on average, of a range of 14."}, "notes": ["The parameters are for atoms at rest. Velocities are for the γ ray of 21.54 keV. The coupling is eQVzz, for the ground level's tabulated quadrupole moment Q of +903 mb (Stone, IAEA, INDC(NDS)-0833, 2021). A site's number counts its element's sites in the structure's order.", "The isomer shift is against EuF₃, from the density at the nucleus by a straight line that is fitted to the measured shifts of 26 sites. It spreads the shifts of Eu(II) about half as widely again as they are measured. For Eu(III) it has held only in oxides and a fluoride. Beside Cl and Br, r²SCAN left that ion partly divalent, and its shift 4 mm/s too low. We haven't compared this nucleus's calculated couplings with measured ones.", "Spin–orbit coupling is left out, which can move the gradients at and beside Eu. In our tests it moved some heavy elements' by next to nothing, and Bi's in Bi₂Se₃ by over half.", "The gradients are those of the magnetic state, whose order, uneven filling of the orbitals or slight distortion can give a site a gradient or an asymmetry that the structure's symmetry forbids.", "In a metal, Eu that is really trivalent or of intermediate valence can come out too nearly divalent, with a shift that is several mm/s too low.", "Where the asymmetry is near 1, the signs and Vzz's axis say little.", "The remaining notes are on the crystal's structure and ground state.", "r²SCAN can make the volume of a compound of divalent Eu 5% too small.", "r²SCAN can choose the wrong magnetic order in a metal."], "caution": "The crystal's structure or ground state is in some doubt; see the notes after the results.", "values": {"sites": {"Eu1": {"isomer_shift_mm_per_s": -8.9, "quadrupole_coupling_mm_per_s": -4.27, "Vzz_1e21_V_per_m2": -3.4, "asymmetry": 0.83, "Vzz_axis": "at 29° to its shortest bond (to P)"}, "Eu2": {"isomer_shift_mm_per_s": -10.7, "quadrupole_coupling_mm_per_s": 9.65, "Vzz_1e21_V_per_m2": 7.68, "asymmetry": 0.22, "Vzz_axis": "at 88° to its shortest bond (to P)"}}, "mean_isomer_shift_mm_per_s": -10.1}, "structure": {"cell": {"a": 12.906, "b": 10.056, "c": 6.53, "beta": 90.76}, "sites": [["Eu", "4e", 0, 0.1005, 0.25], ["Eu", "8f", 0.1212, 0.373, 0.9688], ["Ga", "8f", 0.2033, 0.1215, 0.5887], ["P", "8f", 0.116, 0.3253, 0.4769], ["P", "8f", 0.1558, 0.0855, 0.9339]], "relaxed_in": "r²SCAN", "starting_structure": "a measured one from the Crystallography Open Database"}, "ground_state": {"method": "r²SCAN", "program": "dft", "energy_above_hull_meV_per_atom": 5, "magnetic_order": "ferromagnetic"}, "notes_on_the_results": {"notes": ["No hyperfine field is given, since in our tests at Eu and Gd its contact part was 3 to 8 times the whole measured field.", "The remaining notes are on the crystal's structure and ground state.", "The crystal lies 5 meV per atom above another structure of this formula, one built by analogy with a form of Eu₃In₂P₄, in space group Pnnm.", "r²SCAN puts europium's filled 4f states too high, which often closes a gap, and then makes its magnetic order unreliable. In that functional the crystal's electrons nearly fill whole bands, so the real one may well be a semiconductor."]}, "run_times": {"this_property": ["r²SCAN single point with electric field gradients, 2 runs (18 atoms, spin-polarised): 2.5 min (200 k-points) and 3.1 min (480 k-points) on 16 vCPUs (AMD EPYC)."]}}